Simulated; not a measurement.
{"material": "Hf0.5Zr0.5O2 with La on 6.25% of the cation sites and Ta on 6.25% of the cation sites, as a (001) film at -2% biaxial strain", "wanted": "its permittivity, stiffness and piezoelectric constants", "series": ["Hf0.5Zr0.5O2 with 2 X on cation sites and 2 Ta on cation sites, in a cell of 32 formula units, as a (001) film at -2% strain: the element X changes", "Hf0.5Zr0.5O2 with 2 La on cation sites and 2 Ta on cation sites, in a cell of 32 formula units, as a (001) film: the strain changes", "Fluorite oxides with 2 La on cation sites and 2 Ta on cation sites, in a cell of 32 formula units, as a (001) film at -2% strain: the host changes"], "method": "Plane-wave PAW DFT in our DFT code, at 0 K, in a neutral periodic cell of 32 formula units, Hf14Zr14La2Ta2O64, with a smooth cutoff centred at 570 eV (510 in HSE06). Structures were searched with the learned potential PET-MAD, and relaxed on the forces of r²SCAN+rVV10. The cations are in one fixed quasi-random arrangement. The search for the tetragonal phase leans against forms in which Hf and Zr lose their eighth bond, so such a form can lie lower. The film is a bulk cell with no surfaces, whose plane is held at this strain from the same composition's stress-free polar phase (positive is tensile). It can stretch and shear out of that plane. The other phases are clamped to that plane, each in the lowest of the orientations that fit it best. One that wasn't found may last in an orientation that fits less well. Values in r²SCAN, PBEsol and LDA are each relaxed again in that functional, on its own lattice. Gaps are between the last filled and the first empty level on four k-points that include Γ, after a search for lower electronic states, and HSE06's are on the r²SCAN+rVV10 structures. Optical permittivities and Born charges are by perturbation theory, on k-points that our DFT code refines. The ions' harmonic response, the stiffness and the Berry phases are by finite differences on the k-point (¼, ¼, ¼).", "definitions": "Permittivities are relative and at fixed strain, stiffnesses are at fixed field, and piezoelectric constants are the proper ones. All are those of one domain, with no part from moving walls, hopping defects or a change of phase. Axes 1, 2 and 3 are x, y and z, which lie along or near each cell's a, b and c. In the polar phase a is the long axis, and c points along the polarisation as counted from the fluorite structure. The tetragonal phase has a cell like the fluorite's, and its fourfold axis is that of its largest shift, which is usually a. d33f is along the normal of the film, with the plane across it clamped. A mean is a third of the trace. Stiffnesses are the slopes of the stress in the strained state, and C13 is that of σ3. The effective polar frequency is that at which one vibration with all the Born charges' strength would give the ions' part of the permittivity. The shifts are means along axis 3, for a field or a strain along it, and linearity is tested only there. Coordinations are Hoppe's effective ones.", "known_errors": ["Mean errors of r²SCAN+rVV10 against measurements at room temperature, with marks that were set beforehand: monoclinic and polar fluorites' static permittivity, 17% on 4 values (mark 25%); bulk yttria-stabilised zirconia's static permittivity, 21% on 4 values (mark 20%) and 44% on 1 change with doping, which misses; doped tetragonal and cubic films' static permittivity, 41% on 6 values (mark 25%), which misses; yttria-stabilised zirconia's optical permittivity, 9% on 1 value (mark 10%).", "For HfO2 and its alloys alone, the sizes were off by these amounts: static permittivity −31 to +145% (8 values).", "For ZrO2 and its alloys alone, the sizes were off by these amounts: static permittivity −11 to +27% (6 values); optical permittivity +9% (1 value).", "Laboratories differ by up to about half on these permittivities. Stiffnesses, piezoelectric constants, strained films and uncompensated vacancies weren't checked against measurements.", "Against denser k-meshes, in one or two doped cells, the semilocal permittivities, stiffnesses and e33 moved by 0.2% at most, and the shears' e by under 2%, but the one k-point splits tetragonal HfO2's two equal principal values by up to 6%.", "In 16 polar cells VASP, along our DFT code's patterns of shifts, differed on average by 2.9% in the ions' part of ε33, 3.7% in e33 and 0.6% in C33.", "In 3 doped hafnias, the standard deviation between two or three quasi-random arrangements was 0 to 2% in the monoclinic phase's mean static permittivity, 1 to 5% in the polar one's, 18 to 39% in the tetragonal one's and 7 to 43% in e33.", "In 5 doped zirconias, the standard deviation between two or three quasi-random arrangements was 0 to 1% in the monoclinic phase's mean static permittivity, 1 to 10% in the polar one's, 2 to 7% in the tetragonal one's and 3 to 32% in e33."], "doubts": ["Some of these results are doubtful; see the notes after them."], "phases": {"polar orthorhombic (Pca2₁)": {"mean_static_permittivity": {"r²SCAN+rVV10": 23.3, "r²SCAN": 23.9, "PBEsol": 24.6, "LDA": 23.5}, "static_permittivity_normal_to_the_film": {"r²SCAN+rVV10": 25.2, "r²SCAN": 25.8, "PBEsol": 26.2, "LDA": 25.2}, "static_permittivity_11_22_33": {"r²SCAN+rVV10": [20.1, 24.5, 25.2], "r²SCAN": [20.6, 25.3, 25.8], "PBEsol": [21.2, 26.4, 26.2], "LDA": [20.1, 25.3, 25.2]}, "mean_optical_permittivity": {"r²SCAN+rVV10": 4.95, "r²SCAN": 4.92, "PBEsol": 5.39, "LDA": 5.39}, "e33_C_per_m2": {"r²SCAN+rVV10": -1.09, "r²SCAN": -0.86, "PBEsol": -0.96, "LDA": -1.22}, "e31_C_per_m2": {"r²SCAN+rVV10": -0.98, "r²SCAN": -1.13, "PBEsol": -0.88, "LDA": -0.67}, "e32_C_per_m2": {"r²SCAN+rVV10": -1.55, "r²SCAN": -1.5, "PBEsol": -1.44, "LDA": -1.43}, "e15_C_per_m2": {"r²SCAN+rVV10": -0.03, "r²SCAN": -0.07, "PBEsol": -0.01, "LDA": 0.05}, "e24_C_per_m2": {"r²SCAN+rVV10": 0.91, "r²SCAN": 0.89, "PBEsol": 0.95, "LDA": 1.01}, "d33f_pm_per_V": {"r²SCAN+rVV10": -2.86, "r²SCAN": -2.22, "PBEsol": -2.58, "LDA": -3.16}, "C11_C22_C33_GPa": {"r²SCAN+rVV10": [431, 402, 403], "r²SCAN": [416, 402, 406], "PBEsol": [414, 389, 393], "LDA": [442, 407, 411]}, "C23_C13_C12_GPa": {"r²SCAN+rVV10": [154, 144, 194], "r²SCAN": [153, 137, 185], "PBEsol": [152, 143, 189], "LDA": [162, 160, 206]}, "C44_C55_C66_GPa": {"r²SCAN+rVV10": [90, 95, 141], "r²SCAN": [88, 91, 137], "PBEsol": [83, 89, 134], "LDA": [87, 95, 142]}, "gap_eV": {"r²SCAN+rVV10": 4.12, "r²SCAN": 4.12, "PBEsol": 3.61, "LDA": 3.59, "HSE06": 5.25}, "lattice_constants_A": {"r²SCAN+rVV10": [5.167, 4.977, 5.171], "r²SCAN": [5.185, 4.987, 5.184], "PBEsol": [5.158, 4.97, 5.167], "LDA": [5.112, 4.934, 5.13]}, "what_explains_them_in_r²SCAN+rVV10": {"angles_deg": [89.3, 89.7, 90.0], "volume_per_cation_site_A3": 33.24, "density_g_per_cm3": 8.491, "by_element": {"La": {"coordination": 6.8, "bond_A": 2.351, "bader_charge_e": 2.14, "mean_born_charge_e": 4.38, "shift_against_O_pm_per_MV_per_cm": 1.09, "shift_against_O_pm_per_percent_of_strain": -1.88}, "Hf": {"coordination": 6.7, "bond_A": 2.12, "bader_charge_e": 2.72, "mean_born_charge_e": 5.27, "shift_against_O_pm_per_MV_per_cm": 0.81, "shift_against_O_pm_per_percent_of_strain": -0.87}, "Zr": {"coordination": 6.7, "bond_A": 2.132, "bader_charge_e": 2.68, "mean_born_charge_e": 5.36, "shift_against_O_pm_per_MV_per_cm": 0.84, "shift_against_O_pm_per_percent_of_strain": -0.86}, "Ta": {"coordination": 6.6, "bond_A": 2.036, "bader_charge_e": 3.03, "mean_born_charge_e": 6.25, "shift_against_O_pm_per_MV_per_cm": 0.71, "shift_against_O_pm_per_percent_of_strain": -0.88}, "O": {"coordination": 3.3, "bond_A": 2.122, "bader_charge_e": -1.34, "mean_born_charge_e": -2.66}}, "mean_stress_in_the_plane_GPa": -9.4, "anions'_mean_polar_shift_A": 0.292, "effective_polar_frequency_per_cm": 310, "ions'_part_of_the_permittivity_33": {"linear": 20.3, "between fields of ±1 MV/cm": 20.3}, "with_the_ions_clamped": {"e33_C_per_m2": 0.68, "C33_GPa": 450}, "ions'_part_of_e33_C_per_m2": {"linear": -1.76, "between strains of ±0.5%": -1.77}}}, "tetragonal (P4₂/nmc)": {"orientation": "It has its fourfold axis along the film's normal.", "mean_static_permittivity": {"r²SCAN+rVV10": 50.9, "r²SCAN": 28.7, "PBEsol": 53.3, "LDA": 44.6}, "static_permittivity_normal_to_the_film": {"r²SCAN+rVV10": 21.6, "r²SCAN": 19.1, "PBEsol": 23.6, "LDA": 24.7}, "static_permittivity's_principal_values": {"r²SCAN+rVV10": [21.6, 61.1, 69.9], "r²SCAN": [19.0, 32.4, 34.6], "PBEsol": [23.6, 64.4, 71.9], "LDA": [24.7, 45.2, 63.9]}, "mean_optical_permittivity": {"r²SCAN+rVV10": 4.94, "r²SCAN": 4.81, "PBEsol": 5.4, "LDA": 5.42}, "gap_eV": {"r²SCAN+rVV10": 4.3, "r²SCAN": 4.41, "PBEsol": 3.79, "LDA": 3.74, "HSE06": 5.45}, "lattice_constants_A": {"r²SCAN+rVV10": [5.167, 4.977, 5.235], "r²SCAN": [5.185, 4.987, 5.359], "PBEsol": [5.158, 4.97, 5.212], "LDA": [5.112, 4.934, 5.149]}, "share_of_Hf_and_Zr_with_eight_bonds_of_those_that_vacancies_allow": {"r²SCAN+rVV10": 1.0, "r²SCAN": 0.21, "PBEsol": 1.0, "LDA": 1.0}, "what_explains_them_in_r²SCAN+rVV10": {"angles_deg": [90.3, 90.0, 90.0], "volume_per_cation_site_A3": 33.65, "density_g_per_cm3": 8.388, "by_element": {"La": {"coordination": 7.8, "bond_A": 2.407, "bader_charge_e": 2.15, "mean_born_charge_e": 4.27, "shift_against_O_pm_per_MV_per_cm": 0.48}, "Hf": {"coordination": 6.5, "bond_A": 2.127, "bader_charge_e": 2.73, "mean_born_charge_e": 5.32, "shift_against_O_pm_per_MV_per_cm": 0.73}, "Zr": {"coordination": 6.7, "bond_A": 2.147, "bader_charge_e": 2.7, "mean_born_charge_e": 5.4, "shift_against_O_pm_per_MV_per_cm": 0.6}, "Ta": {"coordination": 4.7, "bond_A": 1.942, "bader_charge_e": 2.99, "mean_born_charge_e": 6.09, "shift_against_O_pm_per_MV_per_cm": 1.1}, "O": {"coordination": 3.2, "bond_A": 2.134, "bader_charge_e": -1.35, "mean_born_charge_e": -2.67}}, "mean_stress_in_the_plane_GPa": -3.6, "anions'_mean_tetragonal_shift_along_a_b_c_A": [0.11, 0.04, 0.26], "effective_polar_frequency_per_cm": 193, "ions'_part_of_the_permittivity_33": {"linear": 16.9, "between fields of ±1 MV/cm": 16.9}}}, "monoclinic (P2₁/c)": {"orientation": "It has its long axis (when stress-free) along the film's normal and its twofold axis in the film's plane.", "mean_static_permittivity": {"r²SCAN+rVV10": 19.9, "r²SCAN": 20.1, "PBEsol": 20.2, "LDA": 18.9}, "static_permittivity_normal_to_the_film": {"r²SCAN+rVV10": 16.2, "r²SCAN": 16.6, "PBEsol": 16.8, "LDA": 15.9}, "static_permittivity's_principal_values": {"r²SCAN+rVV10": [16.1, 20.3, 23.4], "r²SCAN": [16.3, 21.0, 23.1], "PBEsol": [16.6, 20.9, 23.1], "LDA": [15.7, 19.7, 21.2]}, "mean_optical_permittivity": {"r²SCAN+rVV10": 4.78, "r²SCAN": 4.75, "PBEsol": 5.19, "LDA": 5.24}, "gap_eV": {"r²SCAN+rVV10": 4.04, "r²SCAN": 4.09, "PBEsol": 3.52, "LDA": 3.45, "HSE06": 5.15}, "lattice_constants_A": {"r²SCAN+rVV10": [5.167, 4.977, 5.415], "r²SCAN": [5.185, 4.987, 5.442], "PBEsol": [5.158, 4.97, 5.415], "LDA": [5.112, 4.934, 5.332]}, "what_explains_them_in_r²SCAN+rVV10": {"angles_deg": [97.7, 89.8, 90.0], "volume_per_cation_site_A3": 34.49, "density_g_per_cm3": 8.183, "by_element": {"La": {"coordination": 6.5, "bond_A": 2.329, "bader_charge_e": 2.13, "mean_born_charge_e": 4.36, "shift_against_O_pm_per_MV_per_cm": 0.57}, "Hf": {"coordination": 6.5, "bond_A": 2.109, "bader_charge_e": 2.71, "mean_born_charge_e": 5.21, "shift_against_O_pm_per_MV_per_cm": 0.44}, "Zr": {"coordination": 6.6, "bond_A": 2.123, "bader_charge_e": 2.68, "mean_born_charge_e": 5.29, "shift_against_O_pm_per_MV_per_cm": 0.46}, "Ta": {"coordination": 6.3, "bond_A": 2.022, "bader_charge_e": 3.03, "mean_born_charge_e": 6.3, "shift_against_O_pm_per_MV_per_cm": 0.45}, "O": {"coordination": 3.3, "bond_A": 2.116, "bader_charge_e": -1.34, "mean_born_charge_e": -2.63}}, "mean_stress_in_the_plane_GPa": -9.1, "effective_polar_frequency_per_cm": 337, "ions'_part_of_the_permittivity_33": {"linear": 11.6, "between fields of ±1 MV/cm": 11.6}}}}, "changes": {"from": "Hf0.5Zr0.5O2 with La on 6.25% of the cation sites and Ta on 6.25% of the cation sites, as a (001) film at 0% biaxial strain", "the polar phase's static permittivity normal to the film": {"r²SCAN+rVV10": -0.8, "r²SCAN": -1.2, "PBEsol": -0.7, "LDA": 0.0, "methods_agree_on_the_sign": "too close to tell"}, "the polar phase's e33, in C/m²": {"r²SCAN+rVV10": 0.6, "r²SCAN": 0.69, "PBEsol": 0.61, "LDA": 0.53, "methods_agree_on_the_sign": "yes"}, "the polar phase's d33 with its plane clamped, in pm/V": {"r²SCAN+rVV10": 1.88, "r²SCAN": 2.08, "PBEsol": 1.94, "LDA": 1.75, "methods_agree_on_the_sign": "yes"}, "the monoclinic phase's static permittivity normal to the film, with its long axis (when stress-free) along the film's normal and its twofold axis in the film's plane": {"r²SCAN+rVV10": -0.3, "r²SCAN": -0.4, "PBEsol": -0.3, "LDA": -0.3, "methods_agree_on_the_sign": "yes"}}, "r²SCAN+rVV10_structure_of_the_polar_phase": {"cell_A": [[10.333, 0.0, 0.0], [0.0, 9.954, 0.0], [0.049, 0.127, 10.342]], "fractional_positions": {"La": "0.9936 0.9987 0.9946; 0.4918 0.5005 0.4966", "Hf": "0.9830 0.9907 0.4997; 0.0160 0.7586 0.2523; 0.9816 0.4908 0.5001; 0.0174 0.2611 0.7455; 0.7340 0.7631 0.5041; 0.7343 0.2544 0.4978; 0.5143 0.7605 0.7527; 0.5170 0.7626 0.2468; 0.4834 0.4916 0.0000; 0.5150 0.2584 0.7516; 0.2644 0.9890 0.2491; 0.2339 0.7536 0.9979; 0.2299 0.7616 0.4993; 0.2344 0.2609 0.0032", "Zr": "0.0143 0.7546 0.7456; 0.9865 0.4904 0.0000; 0.0182 0.2611 0.2557; 0.7625 0.9897 0.7493; 0.7663 0.9873 0.2523; 0.7359 0.7592 0.0027; 0.7655 0.4911 0.2477; 0.7303 0.2591 0.0033; 0.4824 0.9904 0.9989; 0.4846 0.9908 0.5018; 0.2643 0.9884 0.7489; 0.2655 0.4878 0.7519; 0.2641 0.4916 0.2481; 0.2343 0.2583 0.5010", "Ta": "0.7664 0.4875 0.7524; 0.5146 0.2562 0.2493", "O": "0.8635 0.8425 0.8654; 0.8784 0.8536 0.6221; 0.8708 0.8515 0.3772; 0.8718 0.8413 0.1331; 0.9304 0.5767 0.8084; 0.8084 0.5843 0.5771; 0.9309 0.5878 0.3197; 0.8130 0.5825 0.0633; 0.8622 0.3525 0.8702; 0.8817 0.3538 0.6247; 0.8660 0.3554 0.3773; 0.8821 0.3544 0.1252; 0.9251 0.0926 0.7915; 0.8113 0.0849 0.5580; 0.9316 0.0897 0.3210; 0.8033 0.0946 0.0794; 0.6171 0.8874 0.8763; 0.6293 0.9077 0.6258; 0.6189 0.8925 0.3763; 0.6292 0.8970 0.1251; 0.6865 0.6475 0.8135; 0.5704 0.6835 0.5813; 0.6762 0.6517 0.3327; 0.5679 0.6596 0.0686; 0.6202 0.4003 0.8725; 0.6468 0.3847 0.6364; 0.6210 0.3786 0.3594; 0.6261 0.3929 0.1243; 0.6747 0.1540 0.8311; 0.5613 0.1663 0.5675; 0.6745 0.1556 0.3178; 0.5558 0.1635 0.0784; 0.3682 0.8515 0.8757; 0.3804 0.8539 0.6267; 0.3685 0.8544 0.3739; 0.3839 0.8511 0.1227; 0.4349 0.5884 0.8194; 0.3030 0.5977 0.5810; 0.4288 0.5914 0.2909; 0.3133 0.5815 0.0585; 0.3725 0.3511 0.8783; 0.3723 0.3420 0.6326; 0.3700 0.3409 0.3628; 0.3842 0.3480 0.1259; 0.4307 0.0872 0.8161; 0.3137 0.0836 0.5631; 0.4364 0.0914 0.3093; 0.3105 0.0836 0.0658; 0.1272 0.8793 0.8621; 0.1284 0.8950 0.6208; 0.1162 0.8976 0.3738; 0.1428 0.8803 0.1326; 0.1743 0.6467 0.8272; 0.0572 0.6637 0.5630; 0.1817 0.6589 0.3241; 0.0605 0.6615 0.0694; 0.1169 0.3872 0.8766; 0.1277 0.3983 0.6251; 0.1191 0.3968 0.3787; 0.1329 0.4051 0.1249; 0.1747 0.1512 0.8313; 0.0660 0.1612 0.5694; 0.1843 0.1567 0.3230; 0.0743 0.1780 0.0869"}}, "notes_on_the_results": {"doubts": ["In r²SCAN the tetragonal cell has distorted with the cell's own period, and only 21% of the Hf and Zr that could have eight bonds keep them. That can halve its permittivity. The other methods are in a less distorted form.", "The methods disagree widely on the tetragonal phase's mean static permittivity: from 28.7 to 53.3."]}, "run_times": ["one phase's search with PET-MAD, and its r²SCAN+rVV10 relaxations in our DFT code, 6 runs (96 atoms): 169 to 1,197 s each on 8 vCPUs (AMD EPYC).", "one phase's r²SCAN+rVV10 relaxations in our DFT code as a clamped film, with starts and steps from PET-MAD, 3 runs (96 atoms): 122 to 462 s each on 8 vCPUs (AMD EPYC, Intel Xeon).", "r²SCAN+rVV10 relaxations and responses to fields and strains, for 3 phases, in our DFT code (96 atoms): 4,606 s on 16 vCPUs (AMD EPYC).", "the phases relaxed again in r²SCAN, in our DFT code, with steps from PET-MAD (96 atoms): 242 s on 8 vCPUs (AMD EPYC).", "r²SCAN relaxations and responses to fields and strains, for 3 phases, in our DFT code (96 atoms): 2,055 s on 16 vCPUs (Intel Xeon).", "the phases relaxed again in PBEsol, in our DFT code, with steps from PET-MAD (96 atoms): 179 s on 8 vCPUs (Intel Xeon).", "PBEsol relaxations and responses to fields and strains, for 3 phases, in our DFT code (96 atoms): 2,479 s on 16 vCPUs (Intel Xeon).", "the phases relaxed again in LDA, in our DFT code, with steps from PET-MAD (96 atoms): 282 s on 8 vCPUs (Intel Xeon).", "LDA relaxations and responses to fields and strains, for 3 phases, in our DFT code (96 atoms): 6,176 s on 16 vCPUs (Intel Xeon).", "HSE06 single points in our DFT code, with a search for lower electronic states (96 atoms): 31 s on one H100."]}